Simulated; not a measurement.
{"formula": "Cu3O2(SO4)", "space_group": "P2_1", "property": "relaxed structure and formation energy", "method": {"name": "r²SCAN+U (U = 3 eV on Cu)", "program": "dft", "known_error": "On oxides, oxysalts and halides of mono- and divalent Cu in our tests, each left out of the fit of its elements' energies, it missed measured formation enthalpies by 0.02 eV per atom on average. Its competing phases and elements may have used any of our builds. Put on one zero, their energies agreed within 0.13 meV per atom in nine of ten, but about one magnetic run in fifty ended in another state."}, "notes": ["A learned potential took the relaxation's first steps, and DFT finished it. No distortion of lower symmetry was looked for, except any that an order of spins or orbitals brings, so the crystal may be unstable against one.", "The hull is built from a list of measured and predicted phases of these elements, in the same method. Most of those were relaxed by a learned potential and then loosely by DFT, which in a few left the potential's cell as it was.", "The energies of the metals with a U, and of O₂, F₂ and Cl₂, each have a shift that is fitted to measured formation enthalpies.", "A label such as Cu1 counts that element's sites, in the structure's order.", "The formation energy is relative to Cu's fitted energy, orthorhombic S₈ and O₂'s fitted energy.", "Our list of phases has no other structure of this formula, so none was compared.", "Its gap is called direct or indirect in the zone of the magnetic cell, which is twice as large as the crystal's primitive cell and folds its bands.", "In our tests on ten oxides and oxychlorides of divalent Cu, the gap in r²SCAN with a U missed measured ones by 0.4 eV on average, and was from 1.0 too narrow to 0.4 too wide.", "r²SCAN+U can choose the wrong magnetic order, or give one to a crystal that really has none."], "caution": "Some of these results are doubtful; see the notes after them.", "values": {"formation_energy_eV_per_atom": -1.044, "energy_above_hull_meV_per_atom": 79, "band_gap_eV": 1.19, "gap_is_direct": false, "least_direct_gap_eV": 1.33, "density_g_per_cm3": 4.76, "volume_Å3_per_atom": 11.12, "magnetic_order": "antiferromagnetic", "kind_of_order_is_decided_in_this_method": true, "net_moment_μB_per_formula_unit": 0.0, "dimensions_of_bonding": 3, "is_polar": true, "nearest_neighbours_Å": {"S–O": 1.46, "Cu–O": 1.87}, "neighbours": {"Cu1": "4 O (2 at 1.93 and 2 at 1.94 Å) [CuO₄, all to one side, with angles of 85, 90, 91 and 155°]", "Cu2": "5 O at 1.92 to 2.28 Å [1 more O at 2.84 Å]", "Cu3": "5 O (3 at 1.87 to 1.98 and 2 at 2.32 Å)", "S": "4 O at 1.46 to 1.52 Å", "O1 and O6": "1 S at 1.46 to 1.52 Å and 2 Cu at 2.04 to 2.32 Å", "O2": "4 Cu at 1.93 to 1.98 Å", "O3": "4 Cu at 1.87 to 1.94 Å", "O4": "1 S at 1.47 Å and 1 Cu at 2.32 Å (S–O–Cu 117°)", "O5": "1 S at 1.49 Å and 1 Cu at 1.93 Å (S–O–Cu 119°)"}, "shortest_distances_of_other_pairs_Å": {"Cu–Cu": 2.71}, "lowest_mixture_of_other_formulas": [{"formula": "CuSO4", "space_group": "Pnma", "share_of_atoms": 0.6, "formation_energy_eV_per_atom": -1.33, "structure_is_from": "the Materials Project"}, {"formula": "CuO", "space_group": "C2/c", "share_of_atoms": 0.4, "formation_energy_eV_per_atom": -0.813, "structure_is_from": "the Materials Project"}], "energy_above_that_mixture_meV_per_atom": 79}, "structure": {"cell": {"a": 6.213, "b": 5.168, "c": 7.09, "beta": 102.35}, "sites": [["Cu", "2a", 0.0474, 0, 0.4677], ["Cu", "2a", 0.1292, 0.9587, 0.8593], ["Cu", "2a", 0.3931, 0.4821, 0.7009], ["S", "2a", 0.341, 0.5178, 0.1582], ["O", "2a", 0.124, 0.6158, 0.0368], ["O", "2a", 0.1405, 0.2418, 0.6794], ["O", "2a", 0.1788, 0.7418, 0.6536], ["O", "2a", 0.3073, 0.2602, 0.2367], ["O", "2a", 0.4082, 0.7018, 0.3221], ["O", "2a", 0.4993, 0.0134, 0.966]], "relaxed_in": "r²SCAN+U (U = 3 eV on Cu)", "before_relaxation": {"source": "a calculated one from the Alexandria database", "space_group": "Cmc2_1", "cell": {"a": 8.322, "b": 10.499, "c": 5.177}, "sites": [["Cu", "4a", 0, 0.0361, 0], ["Cu", "8b", 0.2279, 0.3865, 0.0145], ["S", "4a", 0, 0.3357, 0.4665], ["O", "4a", 0, 0.2802, 0.7292], ["O", "4a", 0, 0.4752, 0.4653], ["O", "8b", 0.1477, 0.2868, 0.3222], ["O", "8b", 0.1622, 0.0119, 0.2556]]}}, "notes_on_the_results": {"notes": ["The crystal's relaxation began in space group Cmc2_1 with 20 atoms in the primitive cell, and didn't keep that symmetry.", "Through its 4 O, Cu1 shares edges with 4 Cu, and corners with 4 Cu (Cu–O–Cu 120 to 143°). Through its 5 O, Cu2 shares an edge with 1 Cu, and corners with 7 Cu (Cu–O–Cu 112 to 140°) and 3 S. Through its 5 O, Cu3 shares an edge with 1 Cu, and corners with 5 Cu (Cu–O–Cu 112 to 143°) and 3 S. Through its 4 O, S shares corners with 6 Cu.", "Occupations of the d shells' natural orbitals, out of 1 for each spin, with U = 3 eV on Cu: Cu1, majority 1.00, 0.99 × 2, 0.98 × 2 and minority 1.00 × 2, 0.99, 0.98, 0.39; Cu2, majority 1.00 × 2, 0.99 × 3 and minority 1.00 × 3, 0.99, 0.37; Cu3, majority 1.00 × 2, 0.99 × 2, 0.98 and minority 1.00 × 3, 0.99, 0.36.", "The electrons with a U may settle in several states, and this is the lowest that a search found in this cell."]}, "run_times": {"relaxation_and_ground_state": ["The learned potential PET-MAD, first guess at the structure, which DFT may not use (20 atoms): 16 s on 4 vCPUs (AMD EPYC).", "r²SCAN+U single point, 12 runs: from 18 s (20 atoms, 90 k-points, light settings) to 44 s (20 atoms, 96 k-points, spin-polarised, light settings) on 4 vCPUs (AMD EPYC), summing to 6.5 min.", "r²SCAN+U single point, 77 runs (spin-polarised): from 15 s (20 atoms, 90 k-points, light settings) to 2.3 min (40 atoms, 105 k-points) on 16 vCPUs, summing to 37 min.", "r²SCAN+U search for the lowest filling of the orbitals, 3 runs (spin-polarised, light settings): from 44 s (40 atoms, 9 k-points) to 2.9 min (20 atoms, 3×3×3 k-mesh) on 4 vCPUs (AMD EPYC), summing to 6.5 min.", "r²SCAN+U relaxation, 6 runs (spin-polarised): from 28 s (20 atoms, 90 k-points, 7 steps) to 99 s (40 atoms, 48 k-points, 7 steps) on 16 vCPUs (AMD EPYC), summing to 5.3 min.", "r²SCAN+U single point with band energies, 3 runs (40 atoms, 105 k-points, spin-polarised): from 83 s (bands at 34 k-points) to 2.3 min (bands at 78 k-points) on 16 vCPUs (AMD EPYC), summing to 5.1 min.", "Together these used 14 vCPU-hours."]}}